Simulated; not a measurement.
{"formula": "CoPdPtAu", "space_group": "P4mm", "property": "magnetic ground state among collinear orders", "method": {"name": "r²SCAN", "program": "dft", "known_error": "On metals of V to Ni other than oxides and halides in our tests, it told rightly whether a magnet has a net moment or is an antiferromagnet in 82 of 96, made strong magnets' net moments 14% too large on average, and gave moments to 13 of 22 that have no magnetic order. Its competing phases and elements may have used any of our builds. Put on one zero, their energies agreed within 0.13 meV per atom in nine of ten, but about one magnetic run in fifty ended in another state."}, "notes": ["The moments are spins alone, and a site's is that within a sphere whose radius is about 0.4 of its atom's shortest bond.", "The values with spin–orbit coupling rest on a further run, with no atom moved and the spins started along c. All the others leave it out.", "r²SCAN puts the magnetic metals Cr, Fe and Co too low in energy beside many of their compounds, so one that has been made can seem unstable, most of all where that element is among its competing phases.", "Plain r²SCAN's moments in the antiferromagnetic metals that we tested were about right where the measured ones are large, but 1 to 2 μB too high where those are about 2 μB or less. Plain r²SCAN also gives moments, small or large, to many metals that have no magnetic order."], "caution": "Some of these results are doubtful; see the notes after them.", "structure": {"cell": {"a": 2.789, "c": 7.648}, "sites": [["Co", "1a", 0, 0, 0], ["Pd", "1b", 0.5, 0.5, 0.2235], ["Pt", "1b", 0.5, 0.5, 0.781], ["Au", "1a", 0, 0, 0.4978]], "relaxed_in": "r²SCAN", "starting_structure": "a calculated one from the Alexandria database"}, "values": {"magnetic_order": "antiferromagnetic", "kind_of_order_is_decided_in_this_method": false, "net_moment_μB_per_formula_unit": 0.0, "site_moments_μB": {"Co": [2.32, -2.32], "Pd": [0.28, -0.28], "Pt": [0.35, -0.35]}, "with_spin_orbit": {"sizes_of_spin_moments_μB": {"Co": 2.3, "Pd": 0.27, "Pt": 0.33}}, "without_it_on_the_same_k_points": {"sizes_of_spin_moments_μB": {"Co": 2.32, "Pd": 0.27, "Pt": 0.34}}, "list_of_orders": [{"order": "parallel spins", "energy_meV_per_magnetic_atom": 0}, {"order": "spins opposed in none of the Co–Co pairs at 2.76 Å, none at 3.90 Å and half at 7.78 Å", "energy_meV_per_magnetic_atom": 5.9}, {"order": "the ground state's order (spins opposed in none of the Co–Co pairs at 2.76 Å, none at 3.90 Å and all at 7.78 Å)", "energy_meV_per_magnetic_atom": 17.9}, {"order": "spins opposed in all of the Co–Co pairs at 2.76 Å, none at 3.90 Å and none at 7.78 Å", "energy_meV_per_magnetic_atom": 55}]}, "ground_state": {"method": "r²SCAN", "program": "dft", "energy_above_hull_meV_per_atom": 73}, "notes_on_the_results": {"notes": ["By their coarse meshes of k-points, the list's energies can be several meV off.", "The magnetic order is undecided, since the lowest states are too close to rank with confidence. One of them has a net moment of 2.7 μB per formula unit, and the values are for another. Spins are parallel out to 6.24 Å, and opposed in all of the Co–Co pairs at 7.65 Å and in none at 7.89 Å. The spins form alternating (001) layers, 7.6 Å apart.", "This is the lowest state found from 11 collinear starts. The list's distances and energies, per Co, are from rougher runs with fewer k-points, on the structure relaxed from parallel spins. With the two compared states relaxed and with the full k-points, this state lies 0.9 meV per Co below parallel spins. The list leaves out further states, from +67 up.", "This order ends lower than in the list, after a relaxation that strains the crystal by up to 1.8%."]}}